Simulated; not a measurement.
{"material": "amorphous Zr₀.₉Dy₀.₁O₁.₉₅ on 4H-SiC", "family": "amorphous insulators on GaN and silicon carbide", "design": {"channel": "4H-SiC", "host": "Zr", "guest": "Dy", "share": 0.1, "nitrogen": 0}, "what": "one cell of amorphous Zr₀.₉Dy₀.₁O₁.₉₅", "formula": "Dy4Zr31O68", "method": "Quenched from the melt with the learned potential PET-MAD, which also gave the vibrations, and relaxed with its cell in r²SCAN (our DFT code). The gap with vibrations is from one snapshot, so its difference from the gap at rest is noisy. A gap is at Γ. It passes over one filled level for every 20 anions, and up to as many empty ones that are spread over fewer than ten atoms. The optical permittivity is from r²SCAN in VASP.", "check_against_measurements": {"summary": "Barriers for holes were compared with 18 photoemission values from three groups, mostly of simple oxides on GaN. A change of insulator within one group's values was 0.63 eV off, against 1.03 eV for predicting no change, but among the metal oxides alone it was hardly better than predicting no change. Barriers for electrons failed the same check (1.6 eV off, no better than no change), and oxynitrides, the interface's own dipole and the other properties are unchecked.", "properties": {"barrier for holes": {"bar": "missed, with an error in a change of 0.63 eV, where 0.5 was allowed and predicting no change gives 1.03", "least_change_taken_as_resolved": "0.65 eV"}}, "failed": {"barrier for electrons": "an error in a change of 1.63 eV, against a bar of 0.50 and 1.60 for predicting no change"}}, "known_limit": "Against 12 measured cases on GaN and SiC, ten of this method's conduction edges were within about 0.8 eV, as often high as low. MgO's was about 3 eV too low, and that of an oxide of Al and Ti 1.5 eV too high. So a change in the barrier for electrons between insulators was no better than predicting none. Where our DFT code holds a lanthanide's 4f shell in the core, it uses pslibrary's PAW files with an added f projector. That projector was set by agreement with VASP, so a repeat in VASP isn't wholly independent.", "caveats": ["The learned potential treated Dy as Y. DFT has Dy with its 4f shell in the core, so the edges leave out any 4f levels.", "By our own rule, a cell is partly crystallised if its cations' strongest Bragg peak is over half a perfect crystal's. Glassy ones have 0.15 to 0.4 of it, and some lie between.", "The hybrid's gaps of these glasses can miss those of real films by about 2 eV either way. Silica's is 9.9 eV against a measured 8.9 (Afanas'ev and Stesmans, 2000), and MgO's barriers on GaN are 2.3 eV for holes and 0.1 for electrons, against a measured 1.2 and 2.8 (Supardan and colleagues, 2019)."], "quench_ps": 13.8, "partly_crystallised": false, "density_g_cm3": 5.48, "optical_permittivity_zz": 4.447, "gap_ev": {"r2scan": 4.167, "hse06": 5.253, "dielectric_dependent_pbe0": 5.78, "dielectric_dependent_pbe0_with_vibrations": 5.451}, "cations": {"Dy": {"anions_around": 6.75, "median_bond_angstrom": 2.334}, "Zr": {"anions_around": 6.387, "median_bond_angstrom": 2.116}}, "largest_force_left_ev_angstrom": 0.039, "structure_from_learned_potential": {"lattice_angstrom": [[11.161, 0.0, 0.0], [0.0, 11.161, 0.0], [0.0, 0.0, 11.161]], "sites_fractional": [["O", 0.7528, 0.619, 0.9636], ["O", 0.0926, 0.5301, 0.9275], ["O", 0.7873, 0.5886, 0.5596], ["Zr", 0.0869, 0.2725, 1.0], ["O", 0.738, 0.3366, 0.3665], ["O", 0.8278, 0.83, 0.4462], ["Zr", 0.7744, 0.7523, 0.0992], ["O", 0.3146, 0.7464, 0.4636], ["O", 0.9265, 0.314, 0.9001], ["Zr", 0.5196, 0.8883, 0.2999], ["O", 0.9349, 0.2555, 0.5206], ["O", 0.0827, 0.1435, 0.6621], ["O", 0.7679, 0.0667, 0.0155], ["Dy", 0.0425, 0.0861, 0.4485], ["O", 0.629, 0.1015, 0.3293], ["Zr", 0.5653, 0.2692, 0.2519], ["O", 0.5916, 0.6638, 0.1094], ["Zr", 0.6624, 0.477, 0.5917], ["O", 0.1121, 0.2701, 0.3672], ["Zr", 0.7661, 0.2495, 0.9821], ["Zr", 0.452, 0.1028, 0.4631], ["O", 0.0909, 0.9212, 0.5796], ["Zr", 0.2476, 0.6902, 0.2883], ["O", 0.6514, 0.5242, 0.7723], ["O", 0.4822, 0.5902, 0.5992], ["Zr", 0.085, 0.5599, 0.741], ["O", 0.7464, 0.3186, 0.6348], ["O", 0.4069, 0.781, 0.2035], ["O", 0.0739, 0.8623, 0.9513], ["O", 0.6342, 0.7704, 0.658], ["Zr", 0.8309, 0.4168, 0.2367], ["O", 0.1074, 0.0072, 0.2912], ["Zr", 0.0726, 0.3903, 0.5069], ["O", 0.1681, 0.5771, 0.1702], ["Zr", 0.2469, 0.1999, 0.7073], ["O", 0.2337, 0.0185, 0.8054], ["O", 0.3868, 0.559, 0.3027], ["Zr", 0.7392, 0.6947, 0.7922], ["Dy", 0.9049, 0.6516, 0.4168], ["O", 0.3784, 0.8347, 0.6896], ["Dy", 0.3902, 0.2772, 0.9842], ["Zr", 0.7609, 0.1923, 0.4722], ["Zr", 0.7679, 0.0446, 0.2047], ["Zr", 0.7722, 0.9902, 0.8447], ["O", 0.2379, 0.3255, 0.5782], ["Zr", 0.5903, 0.2226, 0.7354], ["O", 0.9032, 0.598, 0.7989], ["O", 0.8329, 0.852, 0.7282], ["Zr", 0.1328, 0.6982, 0.0176], ["Zr", 0.5586, 0.5833, 0.2849], ["Zr", 0.139, 0.4066, 0.2448], ["Zr", 0.0798, 0.9358, 0.7755], ["O", 0.0528, 0.1141, 0.0549], ["O", 0.7358, 0.8329, 0.9387], ["O", 0.9436, 0.6659, 0.0701], ["O", 0.5953, 0.1714, 0.5588], ["O", 0.6043, 0.0194, 0.7593], ["O", 0.2129, 0.2726, 0.8722], ["O", 0.4341, 0.4613, 0.9389], ["O", 0.4893, 0.1911, 0.123], ["O", 0.0523, 0.59, 0.5619], ["O", 0.0241, 0.3866, 0.6914], ["O", 0.8875, 0.8993, 0.1595], ["O", 0.6096, 0.3133, 0.9214], ["O", 0.2265, 0.3171, 0.1116], ["O", 0.5723, 0.4713, 0.4266], ["Zr", 0.6074, 0.505, 0.9897], ["O", 0.8223, 0.0663, 0.5986], ["O", 0.9439, 0.0526, 0.8172], ["O", 0.7584, 0.1789, 0.8087], ["O", 0.2002, 0.4877, 0.4004], ["O", 0.8657, 0.0915, 0.3495], ["O", 0.5589, 0.933, 0.4925], ["O", 0.7754, 0.5944, 0.2548], ["O", 0.9904, 0.3865, 0.1254], ["O", 0.7523, 0.2338, 0.1675], ["O", 0.9669, 0.463, 0.3499], ["O", 0.5765, 0.4327, 0.1652], ["O", 0.4472, 0.9239, 0.9517], ["O", 0.3549, 0.0852, 0.6092], ["O", 0.4893, 0.3752, 0.6805], ["Zr", 0.4173, 0.9796, 0.7874], ["Zr", 0.4333, 0.5397, 0.773], ["O", 0.4346, 0.2675, 0.3827], ["O", 0.6597, 0.8923, 0.1841], ["O", 0.4248, 0.1731, 0.8143], ["O", 0.1119, 0.7467, 0.7372], ["Zr", 0.1555, 0.7596, 0.552], ["O", 0.0914, 0.7339, 0.3841], ["Zr", 0.7399, 0.9012, 0.5705], ["Zr", 0.92, 0.2257, 0.7093], ["Zr", 0.0621, 0.952, 0.1378], ["Dy", 0.3779, 0.4397, 0.4821], ["O", 0.7762, 0.4259, 0.0495], ["O", 0.2662, 0.5425, 0.7152], ["O", 0.5631, 0.7332, 0.3882], ["O", 0.5323, 0.6681, 0.8813], ["Zr", 0.4783, 0.7663, 0.5598], ["O", 0.3006, 0.6916, 0.9597], ["O", 0.1748, 0.8064, 0.1581], ["Zr", 0.4478, 0.7627, 0.0173], ["Zr", 0.9129, 0.5197, 0.9636], ["O", 0.3907, 0.001, 0.3332]]}, "structure_after_r2scan": {"lattice_angstrom": [[11.115, 0.029, -0.099], [0.029, 11.087, 0.083], [-0.099, 0.083, 11.229]], "sites_fractional": [["O", 0.7523, 0.6179, 0.9659], ["O", 0.0929, 0.5278, 0.9281], ["O", 0.7911, 0.587, 0.556], ["Zr", 0.0889, 0.2754, 0.9988], ["O", 0.736, 0.3354, 0.3614], ["O", 0.827, 0.8314, 0.4491], ["Zr", 0.7749, 0.7514, 0.1006], ["O", 0.3147, 0.7423, 0.4636], ["O", 0.9256, 0.3178, 0.9003], ["Zr", 0.52, 0.8922, 0.2999], ["O", 0.9339, 0.2577, 0.5198], ["O", 0.0816, 0.1409, 0.6604], ["O", 0.7697, 0.0653, 0.0167], ["Dy", 0.0427, 0.087, 0.4472], ["O", 0.6267, 0.0993, 0.3295], ["Zr", 0.5642, 0.2677, 0.2513], ["O", 0.5909, 0.6627, 0.1085], ["Zr", 0.6634, 0.4812, 0.5938], ["O", 0.1137, 0.2687, 0.3689], ["Zr", 0.7667, 0.2485, 0.9824], ["Zr", 0.4509, 0.1038, 0.4636], ["O", 0.0916, 0.9206, 0.5769], ["Zr", 0.2468, 0.6886, 0.2896], ["O", 0.6522, 0.5266, 0.7729], ["O", 0.4825, 0.5904, 0.5977], ["Zr", 0.0829, 0.5588, 0.7419], ["O", 0.7471, 0.3194, 0.6339], ["O", 0.4092, 0.7819, 0.2037], ["O", 0.0706, 0.8607, 0.9483], ["O", 0.6367, 0.7685, 0.6567], ["Zr", 0.83, 0.4168, 0.2358], ["O", 0.1032, 0.0072, 0.2899], ["Zr", 0.0732, 0.3916, 0.5065], ["O", 0.1685, 0.5761, 0.1705], ["Zr", 0.2454, 0.1982, 0.7076], ["O", 0.2342, 0.0139, 0.8024], ["O", 0.3872, 0.5568, 0.3014], ["Zr", 0.7394, 0.6971, 0.7966], ["Dy", 0.905, 0.653, 0.4149], ["O", 0.3807, 0.8312, 0.6884], ["Dy", 0.3916, 0.2746, 0.9811], ["Zr", 0.7606, 0.1939, 0.4732], ["Zr", 0.7686, 0.0431, 0.2066], ["Zr", 0.7732, 0.9919, 0.847], ["O", 0.2386, 0.326, 0.5778], ["Zr", 0.5891, 0.2232, 0.7336], ["O", 0.9029, 0.5997, 0.8014], ["O", 0.8358, 0.8535, 0.7323], ["Zr", 0.1322, 0.6968, 0.0181], ["Zr", 0.5588, 0.5857, 0.2853], ["Zr", 0.1408, 0.4043, 0.2447], ["Zr", 0.077, 0.9343, 0.7723], ["O", 0.0533, 0.116, 0.0534], ["O", 0.7351, 0.833, 0.9392], ["O", 0.9443, 0.6642, 0.072], ["O", 0.5954, 0.1727, 0.5588], ["O", 0.6049, 0.018, 0.7589], ["O", 0.2127, 0.2693, 0.8715], ["O", 0.4334, 0.46, 0.9352], ["O", 0.4873, 0.1881, 0.1247], ["O", 0.0513, 0.5886, 0.5614], ["O", 0.0267, 0.3853, 0.691], ["O", 0.8878, 0.8976, 0.1613], ["O", 0.6069, 0.3103, 0.9233], ["O", 0.2287, 0.3184, 0.1112], ["O", 0.5751, 0.4744, 0.4285], ["Zr", 0.6054, 0.5047, 0.9914], ["O", 0.8222, 0.0676, 0.6014], ["O", 0.9446, 0.0556, 0.8183], ["O", 0.7577, 0.1811, 0.8099], ["O", 0.2002, 0.4897, 0.3995], ["O", 0.8637, 0.0908, 0.3536], ["O", 0.5594, 0.9342, 0.4931], ["O", 0.7752, 0.5972, 0.2537], ["O", 0.9905, 0.3857, 0.126], ["O", 0.7521, 0.2309, 0.1674], ["O", 0.9663, 0.4625, 0.3488], ["O", 0.5778, 0.4337, 0.1669], ["O", 0.4481, 0.9253, 0.9507], ["O", 0.3553, 0.0862, 0.6087], ["O", 0.4895, 0.3763, 0.6799], ["Zr", 0.4178, 0.9774, 0.7852], ["Zr", 0.434, 0.5431, 0.7713], ["O", 0.4348, 0.2703, 0.3814], ["O", 0.6592, 0.8918, 0.1846], ["O", 0.4246, 0.1717, 0.8128], ["O", 0.1091, 0.7461, 0.7348], ["Zr", 0.1562, 0.7578, 0.5517], ["O", 0.0916, 0.7343, 0.3839], ["Zr", 0.742, 0.9017, 0.5734], ["Zr", 0.9194, 0.2261, 0.7089], ["Zr", 0.0625, 0.9522, 0.1369], ["Dy", 0.3798, 0.44, 0.4817], ["O", 0.7752, 0.424, 0.0497], ["O", 0.2651, 0.5483, 0.7141], ["O", 0.563, 0.7345, 0.3886], ["O", 0.5301, 0.6681, 0.8825], ["Zr", 0.4787, 0.7677, 0.5574], ["O", 0.2995, 0.6933, 0.9617], ["O", 0.1757, 0.8064, 0.1575], ["Zr", 0.4475, 0.7637, 0.019], ["Zr", 0.9125, 0.5183, 0.9655], ["O", 0.388, 0.0018, 0.3359]]}, "run_times": ["r²SCAN and HSE06 on the channel's crystal in our DFT code (8 atoms): 8 s on 16 vCPUs (Intel Xeon).", "melt, quench and vibrations of the glass with PET-MAD, 6 runs (103 atoms): 957 to 1,817 s each on 4 vCPUs (AMD EPYC, Intel Xeon).", "r²SCAN relaxation of the glass in our DFT code, 6 runs (103 atoms): 109 to 394 s each on 16 vCPUs (AMD EPYC, Intel Xeon).", "levels of the glass in our DFT code, once with HSE06 and twice with dielectric-dependent PBE0, 6 runs (103 atoms): 258 to 409 s each on 16 vCPUs (AMD EPYC, Intel Xeon).", "melt and quench of the insulator on the channel with PET-MAD, 10 runs (283 atoms): 1,146 to 1,542 s each on 16 vCPUs (AMD EPYC).", "r²SCAN relaxation of the stack in our DFT code, 10 runs (379 atoms): 193 to 1,032 s each on 16 vCPUs (AMD EPYC, Intel Xeon)."]}